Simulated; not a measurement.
{"material": "amorphous Ta₆₈Ga₁₇Ge₁₅ oxide", "family": "optical oxide films and glasses", "design": {"base": "Ta", "second": "Ge", "second_percent": 15, "third": "Ga", "third_percent": 17, "fourth": null, "fourth_percent": 0}, "nominal_atomic_percent": {"Ga": 5.22, "Ge": 4.61, "O": 69.28, "Ta": 20.89}, "method": "One cell of this glass, which learned potentials quenched from the melt and DFT then relaxed. One cell's values scatter about the glass's. Springs kept the hot anions from pairing. So fast a quench leaves more disorder than a real glass has, and the composition may really crystallise or unmix. VASP then calculated the cells in r²SCAN+rVV10 at one k-point, without spin. A cell counts as relaxed if no force is over 0.15 eV/Å. A learned potential proposes how the ions follow a strain or a field, and directions in which it slides are pinned. That can leave one cell's modulus a fifth too high. The moduli are Voigt's averages, an upper bound. Neighbours are counted within 1.32 times the cation's usual distance to its three nearest anions, and their means are over the cations. The mean bond length averages each kind of bond's median. The formation energy is from the elements' crystals and molecules, whose runs had their own cutoff and k-meshes, with no correction. The electrons' responses are plain r²SCAN's. The spectrum is of independent electrons on a finer mesh, with the empty bands raised by HSE06's shift. Tauc's line is fitted where α is 30,000 to 200,000 per cm, and no gap is given where it ends well below the cells' lowest transitions. The index is at 633 nm, from ε∞ in a finite field, with that spectrum's dispersion.", "check_against_measurements": {"summary": "Against measurements on dense films and bulk glasses of oxides and oxynitrides, this method's mean error, and its root-mean-square error in a change, were: density 1% low and 5% (45 cases); Young's modulus 18% low and 21% (29 cases); index 1% high and 3% (34 cases); dielectric constant κ 3% low and 37% (76 cases); Tauc gap 13% low and 23% (31 cases, and 1 with no value). Over amorphous materials of all sorts, they were 1% high and 2% for 50 bond lengths, and 1% high and 13% for 53 coordination numbers. No formation energy or thermal conductivity was compared.", "properties": {"density": {"bar": "met", "least_change_taken_as_resolved": "12%"}, "Young's modulus": {"bar": "missed, with an error in a change of 21% (23% among films), against a bar of 11% and 64% for predicting no change", "least_change_taken_as_resolved": "26%"}, "refractive index": {"bar": "missed, with an error in a change of 4.1% among films, against a bar of 3.5% and 19% for predicting no change", "least_change_taken_as_resolved": "7%"}, "dielectric constant κ": {"bar": "missed, with an error in a change of 37% (45% among films), against a bar of 15% and 90% for predicting no change", "least_change_taken_as_resolved": "57%"}, "Tauc gap": {"bar": "missed, with an error in a change of 23%, against a bar of 9% and 39% for predicting no change", "least_change_taken_as_resolved": "26%"}, "mean bond length": {"bar": "missed, with an error in a change of 2.7% among films, against a bar of 2% and 22% for predicting no change", "least_change_taken_as_resolved": "4%"}, "mean coordination number": {"bar": "missed, with an error in a change of 13% (15% among films), against a bar of 10% and 69% for predicting no change", "least_change_taken_as_resolved": "17%"}}}, "atoms_in_the_cell": {"Ga": 5, "Ge": 4, "O": 68, "Ta": 21}, "density_g_per_cm3": 6.389, "youngs_modulus_gpa": 70.972, "mean_coordination": 5.067, "mean_bond_length_angstrom": 1.911, "formation_energy_ev_per_atom": -2.716, "static_dielectric_constant": 12.837, "refractive_index": 1.961, "tauc_gap_ev": 4.891, "bulk_modulus_gpa": 46.247, "shear_modulus_gpa": 28.521, "electronic_dielectric_constant": 3.709, "hse06_gap_between_levels_at_gamma_ev": 5.05, "failures": [], "structure_from_the_learned_potential": {"cubic_cell_side_angstrom": 11.319, "positions_angstrom": {"Ga": [[7.191, 10.756, 6.089], [0.472, 6.719, 4.916], [9.637, 8.917, 4.933], [8.534, 0.281, 3.782], [11.24, 0.822, 5.416]], "Ge": [[6.039, 5.22, 5.842], [2.182, 7.954, 9.39], [4.948, 9.987, 0.308], [1.418, 9.756, 5.772]], "O": [[1.276, 2.079, 5.959], [7.286, 10.303, 4.057], [6.217, 8.392, 7.512], [1.52, 9.629, 9.405], [7.639, 0.365, 10.242], [3.517, 5.293, 3.122], [5.06, 0.178, 10.796], [1.303, 10.484, 1.935], [2.029, 7.485, 11.034], [9.798, 6.842, 5.106], [5.152, 4.702, 7.252], [1.372, 1.497, 9.913], [1.027, 4.346, 9.856], [0.151, 1.381, 3.501], [5.088, 6.472, 5.136], [2.317, 6.895, 5.226], [7.532, 5.93, 6.446], [10.542, 0.07, 9.248], [8.845, 1.499, 2.546], [4.711, 2.249, 8.324], [10.097, 1.504, 6.815], [4.072, 2.418, 5.546], [7.169, 0.656, 7.647], [10.249, 4.625, 8.089], [2.276, 4.01, 7.582], [7.487, 7.107, 9.547], [0.207, 5.396, 6.192], [7.779, 1.164, 5.299], [0.247, 8.6, 5.182], [10.94, 3.326, 0.471], [3.115, 2.205, 3.144], [9.244, 8.465, 3.152], [5.847, 5.217, 10.005], [10.383, 3.698, 2.848], [4.729, 8.546, 3.718], [2.47, 7.84, 2.604], [0.422, 6.11, 3.208], [2.551, 0.666, 7.792], [1.742, 4.621, 1.233], [5.134, 3.549, 2.043], [8.976, 3.783, 5.743], [0.444, 10.662, 6.956], [7.529, 3.402, 7.976], [7.544, 7.057, 1.011], [5.872, 10.11, 1.771], [4.863, 10.743, 8.387], [6.129, 3.905, 4.687], [3.596, 10.95, 3.203], [8.384, 9.278, 6.329], [6.321, 2.516, 10.15], [9.544, 7.082, 7.701], [5.395, 10.302, 5.748], [8.811, 9.428, 0.419], [5.589, 8.595, 10.766], [4.685, 6.138, 0.714], [11.19, 8.407, 1.082], [8.791, 9.493, 9.102], [3.716, 8.1, 8.62], [3.267, 9.689, 0.466], [9.968, 10.834, 4.678], [9.971, 6.099, 1.035], [1.289, 1.709, 1.337], [1.191, 6.875, 8.426], [2.961, 9.264, 6.296], [3.361, 3.353, 11.206], [10.139, 0.61, 0.502], [1.505, 11.118, 4.693], [5.716, 1.072, 3.589]], "Ta": [[6.292, 6.874, 10.995], [9.368, 7.93, 1.428], [2.819, 2.324, 6.9], [10.539, 1.951, 1.874], [8.446, 2.245, 6.687], [1.98, 0.646, 2.93], [5.883, 3.812, 8.787], [3.646, 6.952, 4.002], [11.236, 5.002, 1.855], [3.806, 4.63, 1.318], [9.465, 5.539, 6.463], [1.496, 2.957, 11.091], [5.343, 10.306, 3.592], [0.763, 5.062, 8.117], [4.605, 9.298, 7.349], [8.102, 8.17, 8.074], [1.023, 11.279, 8.748], [1.762, 8.764, 1.212], [9.212, 10.862, 10.546], [5.96, 0.882, 9.281], [4.902, 2.66, 3.788]]}}, "structure_relaxed_by_dft": {"cubic_cell_side_angstrom": 11.283, "positions_angstrom": {"Ga": [[7.175, 10.72, 6.073], [0.456, 6.683, 4.877], [9.602, 8.878, 4.915], [8.503, 0.29, 3.757], [11.21, 0.819, 5.406]], "Ge": [[6.001, 5.257, 5.862], [2.172, 7.904, 9.378], [4.936, 9.991, 0.312], [1.423, 9.712, 5.747]], "O": [[1.3, 2.052, 5.957], [7.273, 10.256, 4.054], [6.216, 8.298, 7.508], [1.506, 9.582, 9.43], [7.567, 0.343, 10.209], [3.559, 5.233, 3.163], [4.967, 0.228, 10.77], [1.287, 10.465, 1.902], [2.026, 7.41, 11.022], [9.755, 6.807, 5.091], [5.099, 4.695, 7.249], [1.405, 1.534, 9.825], [1.013, 4.372, 9.837], [0.139, 1.39, 3.486], [5.067, 6.559, 5.213], [2.296, 6.843, 5.213], [7.504, 5.947, 6.488], [10.521, 0.093, 9.226], [8.778, 1.537, 2.532], [4.67, 2.238, 8.296], [10.082, 1.52, 6.805], [4.081, 2.4, 5.522], [7.137, 0.679, 7.621], [10.219, 4.521, 8.023], [2.286, 3.976, 7.586], [7.524, 7.085, 9.575], [0.209, 5.346, 6.152], [7.763, 1.175, 5.281], [0.245, 8.568, 5.144], [10.9, 3.322, 0.449], [3.122, 2.228, 3.097], [9.206, 8.447, 3.136], [5.813, 5.238, 9.997], [10.326, 3.72, 2.819], [4.724, 8.509, 3.637], [2.426, 7.798, 2.631], [0.371, 6.117, 3.15], [2.581, 0.592, 7.739], [1.757, 4.59, 1.248], [5.183, 3.55, 1.998], [8.891, 3.765, 5.683], [0.437, 10.603, 6.94], [7.506, 3.422, 7.975], [7.483, 7.042, 1.092], [5.894, 10.147, 1.753], [4.903, 10.65, 8.383], [6.08, 3.962, 4.679], [3.59, 10.931, 3.187], [8.363, 9.229, 6.322], [6.268, 2.527, 10.144], [9.569, 7.014, 7.696], [5.375, 10.247, 5.731], [8.772, 9.389, 0.396], [5.603, 8.616, 10.727], [4.662, 6.167, 0.744], [11.148, 8.381, 1.063], [8.782, 9.463, 9.048], [3.715, 8.043, 8.619], [3.268, 9.634, 0.478], [9.938, 10.801, 4.665], [9.916, 6.081, 0.935], [1.285, 1.713, 1.317], [1.176, 6.855, 8.384], [2.961, 9.2, 6.271], [3.384, 3.379, 11.134], [10.08, 0.61, 0.504], [1.504, 11.076, 4.662], [5.714, 1.083, 3.587]], "Ta": [[6.278, 6.885, 10.988], [9.315, 7.894, 1.415], [2.86, 2.291, 6.901], [10.484, 1.965, 1.866], [8.414, 2.238, 6.689], [1.97, 0.65, 2.905], [5.855, 3.823, 8.791], [3.64, 6.923, 3.997], [11.183, 4.999, 1.787], [3.82, 4.62, 1.314], [9.431, 5.48, 6.441], [1.509, 2.966, 11.041], [5.334, 10.275, 3.577], [0.767, 5.03, 8.071], [4.613, 9.214, 7.325], [8.108, 8.097, 8.045], [1.035, 11.227, 8.715], [1.749, 8.72, 1.215], [9.167, 10.825, 10.49], [5.907, 0.885, 9.255], [4.897, 2.681, 3.751]]}}, "run_times": ["melt and quench on the learned potential PET-MAD-S 1.6 (with VASP's single points, to correct its pressure), 6 runs (97 to 101 atoms): 4,958 to 9,546 s each on 4 vCPUs (AMD EPYC, Intel Xeon).", "r²SCAN+rVV10 relaxation in VASP, 6 runs (97 to 101 atoms): 703 to 3,094 s each on 16 vCPUs (AMD EPYC, Intel Xeon).", "r²SCAN response to a field in VASP, 4 runs (97 to 101 atoms): 1,637 to 3,015 s each on 16 vCPUs (AMD EPYC, Intel Xeon).", "r²SCAN+rVV10 force constants in VASP, 4 runs (97 to 101 atoms): 938 to 1,750 s each on 16 vCPUs (AMD EPYC).", "r²SCAN+rVV10 elastic constants in VASP, 6 runs (97 to 101 atoms): 1,630 to 2,678 s each on 16 vCPUs (AMD EPYC, Intel Xeon).", "HSE06 levels in VASP, 4 runs (97 to 101 atoms): 162 to 430 s each on 16 vCPUs (AMD EPYC, Intel Xeon).", "r²SCAN optical spectrum in VASP, 4 runs (97 to 101 atoms): 822 to 1,016 s each on 16 vCPUs (AMD EPYC, Intel Xeon)."]}